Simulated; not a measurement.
{"formula": "Ba2BeAs2", "space_group": "Ibam", "property": "spin–orbit splittings at the band edges", "method": {"name": "r²SCAN with spin–orbit coupling", "program": "dft", "known_error": "In our tests on 11 semiconductors with no atom heavier than tellurium, r²SCAN's split-off energies were typically 5% under the measured ones (in Carrier and Wei, arXiv:cond-mat/0403409), while its gaps are usually too narrow, and its spin splittings have had only one test against measurement (Sakano et al., arXiv:1205.3005)."}, "notes": ["The bands, and so the gap, were made self-consistent with spin–orbit coupling, with no atom moved.", "The crystal has an inversion, which with time reversal keeps every level twofold, so no band's spins are split.", "Coordinates of k are in the reciprocal axes of the conventional cell."], "caution": "The crystal's structure or ground state is in some doubt; see the notes after the results.", "structure": {"cell": {"a": 6.778, "b": 13.286, "c": 6.303}, "sites": [["Ba", "8j", 0.1963, 0.3613, 0], ["Be", "4a", 0, 0, 0.25], ["As", "8j", 0.1855, 0.1002, 0]], "relaxed_in": "r²SCAN+rVV10", "starting_structure": "a guess, made by putting other elements into another crystal's structure, and relaxing or resizing it with learned potentials"}, "values": {"r²SCAN_gap_without_the_coupling_eV": 0.78, "r²SCAN_gap_with_the_coupling_eV": 0.77, "valence_top_at": "near k = (0.46, 0, 0)", "conduction_bottom_at": "zone-boundary point k = (0, 1, 0)", "valence_spin_splitting_meV": 0, "valence_spin_splitting_coefficient_α_eV_Å": 0, "conduction_spin_splitting_meV": 0, "conduction_spin_splitting_coefficient_α_eV_Å": 0}, "ground_state": {"method": "r²SCAN+rVV10", "program": "dft", "energy_above_hull_meV_per_atom": 0, "magnetic_order": "none"}, "notes_on_the_results": {"notes": ["Without the coupling, neither edge is a threefold level that lies clear of the other bands, so no split-off energy is given.", "The remaining notes are on the crystal's structure and ground state.", "At its size, the gap in r²SCAN+rVV10 is typically 20 to 40% too narrow, by our tests, and can be under half the real one."]}, "run_times": {"this_property": ["r²SCAN single point, 2 runs (10 atoms): 11 s (32 k-points) and 19 s (128 k-points) on 4 vCPUs (Intel Xeon).", "r²SCAN single point with band energies (10 atoms, 75 k-points, bands at 95 k-points): 7 s on 16 vCPUs (AMD EPYC).", "r²SCAN single point with band energies (10 atoms, 75 k-points, bands at 18 k-points): 15 s on 4 vCPUs (Intel Xeon).", "r²SCAN+SOC single point with band energies (10 atoms, 48 k-points, with a search for the band edges over many further k-points): 29 s on 16 vCPUs (Intel Xeon).", "Together these used 13 vCPU-minutes."]}}